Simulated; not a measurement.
{"formula": "NiSbSe", "space_group": "P2_13", "property": "shifts of the vibrations at Γ with pressure", "method": {"name": "harmonic modes at Γ, from force constants by perturbation theory in r²SCAN, in cells with 2% less and more volume, with the shape and atoms relaxed", "program": "The DFT code, with our own scripts for the modes and their slopes", "known_error": "In our only test on a metal, Sb, the slope was nearly twice the measured one, while in 14 insulators without moments, half of 62 measured slopes, all under 10 cm⁻¹ per GPa, were met within 0.4."}, "notes": ["A Grüneisen parameter is −d ln ν/d ln V, and a slope is that times the frequency over the bulk modulus, both at zero pressure and 0 K.", "In our tests, two codes' Grüneisen parameters differed by up to 0.15 for lines above 170 cm⁻¹, and mostly by up to 0.4 for those from 90 to 150, and none under 90 was compared. For a line near 90 cm⁻¹ that pressure softens fast, they were −5.9 and −4.4.", "In our tests on 20 non-magnetic metals in r²SCAN, 1.5 times the k-points along each axis changed the highest line's Grüneisen parameter by 3% or less in 18, and by 10 and 14% in the other two.", "The k-points can move a metal's low modes far: in our tests a denser mesh raised one by half in one metal, and made a large imaginary one real in another.", "The values leave out spin–orbit coupling."], "caution": "Some of these results are doubtful; see the notes after them.", "values": {"highest_mode_slope_cm-1_per_GPa": 4.1, "highest_mode_gruneisen_parameter": 1.77, "least_gruneisen_parameter_of_modes_from_50_cm-1": 0.5, "modes": [{"frequency_cm-1": 89, "symmetry": "T", "allowed_in": "Raman and infrared", "gruneisen_parameter": 0.5, "slope_cm-1_per_GPa": 0.5, "kinetic_energy_and_motion": "Sb 55%, Se 29%, Ni 16%"}, {"frequency_cm-1": 92, "symmetry": "A", "allowed_in": "Raman", "gruneisen_parameter": 0.9, "slope_cm-1_per_GPa": 0.9, "kinetic_energy_and_motion": "Sb 72%, Se 21%"}, {"frequency_cm-1": 103, "symmetry": "E", "allowed_in": "Raman", "gruneisen_parameter": 1.1, "slope_cm-1_per_GPa": 1.2, "kinetic_energy_and_motion": "Sb 73%, Ni 21%"}, {"frequency_cm-1": 126, "symmetry": "T", "allowed_in": "Raman and infrared", "gruneisen_parameter": 1.4, "slope_cm-1_per_GPa": 1.8, "kinetic_energy_and_motion": "Sb 73%, Se 17%"}, {"frequency_cm-1": 140, "symmetry": "E", "allowed_in": "Raman", "gruneisen_parameter": 1.6, "slope_cm-1_per_GPa": 2.4, "kinetic_energy_and_motion": "Se 85%"}, {"frequency_cm-1": 147, "symmetry": "T", "allowed_in": "Raman and infrared", "gruneisen_parameter": 1.3, "slope_cm-1_per_GPa": 2.0, "kinetic_energy_and_motion": "Se 54%, Sb 37%"}, {"frequency_cm-1": 169, "symmetry": "T", "allowed_in": "Raman and infrared", "gruneisen_parameter": 1.7, "slope_cm-1_per_GPa": 3.0, "kinetic_energy_and_motion": "Se 76%, Sb 21%"}, {"frequency_cm-1": 177, "symmetry": "A", "allowed_in": "Raman", "gruneisen_parameter": 0.88, "slope_cm-1_per_GPa": 1.6, "kinetic_energy_and_motion": "Se 53%, Sb 28%, Ni 19%"}, {"frequency_cm-1": 190, "symmetry": "T", "allowed_in": "Raman and infrared", "gruneisen_parameter": 2.15, "slope_cm-1_per_GPa": 4.3, "kinetic_energy_and_motion": "Ni 92%; stretches Ni–Sb and Ni–Se"}, {"frequency_cm-1": 195, "symmetry": "T", "allowed_in": "Raman and infrared", "gruneisen_parameter": 1.06, "slope_cm-1_per_GPa": 2.2, "kinetic_energy_and_motion": "Se 68%, Sb 31%"}, {"frequency_cm-1": 195, "symmetry": "A", "allowed_in": "Raman", "gruneisen_parameter": 1.46, "slope_cm-1_per_GPa": 3.0, "kinetic_energy_and_motion": "Ni 74%, Se 26%"}, {"frequency_cm-1": 204, "symmetry": "E", "allowed_in": "Raman", "gruneisen_parameter": 2.44, "slope_cm-1_per_GPa": 5.2, "kinetic_energy_and_motion": "Ni 75%, Sb 16%; stretches Ni–Sb and Ni–Se"}, {"frequency_cm-1": 205, "symmetry": "T", "allowed_in": "Raman and infrared", "gruneisen_parameter": 2.29, "slope_cm-1_per_GPa": 4.9, "kinetic_energy_and_motion": "Ni 71%, Sb 16%; stretches Ni–Sb and Ni–Se"}, {"frequency_cm-1": 218, "symmetry": "T", "allowed_in": "Raman and infrared", "gruneisen_parameter": 1.77, "slope_cm-1_per_GPa": 4.1, "kinetic_energy_and_motion": "Ni 75%; stretches Ni–Sb and Ni–Se"}], "bulk_modulus_GPa": 95}, "structure": {"cell": {"a": 6.101}, "sites": [["Ni", "4a", 0.2578, 0.2578, 0.2578], ["Sb", "4a", 0.6209, 0.6209, 0.6209], ["Se", "4a", 0.8737, 0.8737, 0.8737]], "relaxed_in": "r²SCAN", "starting_structure": "a measured one from the Crystallography Open Database"}, "ground_state": {"method": "r²SCAN", "program": "dft", "energy_above_hull_meV_per_atom": 0, "magnetic_order": "none"}, "notes_on_the_results": {"notes": ["If it's really a metal, free electrons largely hide the infrared lines.", "A separate calculation of its harmonic spectrum, by frozen waves, found no imaginary mode at its own wavevectors."]}, "run_times": {"this_property": ["r²SCAN relaxation in a fixed cell, 3 runs (12 atoms, 432 k-points): from 18 s (3 steps) to 25 s (4 steps) on 16 vCPUs (AMD EPYC), summing to 61 s.", "r²SCAN DFPT Γ-point phonons with their ground state, 3 runs (12 atoms, 432 k-points): 22 to 24 min each on 16 vCPUs (AMD EPYC), summing to 68 min.", "Together these used 19 vCPU-hours."]}}